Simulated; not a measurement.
{"formula": "La2Au2Zn15", "space_group": "R-3m", "property": "optical response and colour of a metal", "method": {"name": "r²SCAN", "program": "dft", "known_error": "In our tests on 21 metals, its reflectance near 633 nm missed the measured one by 4 percentage points in the median, but by 19 to 28 in copper, TiN and AuAl₂, and in an earlier test by 38 in VN."}, "notes": ["The spectrum is that of independent particles, without local fields or spin–orbit coupling. The free electrons' damping isn't calculated, but taken as 0.1 eV. The transitions between bands are smeared by 0.1 eV, and their lifetimes, which would smooth peaks and dips, are left out.", "A reflectance is a flat surface's at normal incidence, and the colour is that of its mirror reflection in daylight. They and ε are means over polarisations. The film is free-standing and has that mean ε, and the sunlight is AM1.5G. The sphere is far smaller than the wavelength, and a value for a range is a mean over photon energy.", "r²SCAN misplaces the f levels of La, so the transitions from or to them are unreliable.", "The lowest plasmon is taken as the first energy at which ε₁ rises through zero with an ε₂ under 2, or under 5 if that zero is sharp. The strongest peak of energy loss can lie far higher. Over 8 eV ε₁ often grazes zero, so the plasmon can be many eV wide, and another zero could have counted. Its energy hasn't been tested against measurement."], "values": {"unscreened_plasma_energy_of_free_electrons_eV": 3.71, "least_unscreened_plasma_energy_over_polarisations_eV": 3.59, "polarisation_of_plasmon_and_onset": "none, as they are those of the mean ε", "lowest_plasmon_eV": 12.25, "interband_onset_eV": null, "reflectance_percent": {"450 nm": 65, "550 nm": 66, "633 nm": 64, "650 nm": 64}, "permittivity_at_633_nm": {"ε1": -8.0, "ε2": 27}, "interband_ε2": {"0.5 eV": 116, "0.75 eV": 65, "1 eV": 56, "1.25 eV": 40, "1.5 eV": 35, "2 eV": 27, "3 eV": 11, "5 eV": 6.0}, "plasmonic_quality_−ε1/ε2_at_633_nm": 0.3, "colour_CIELAB": {"L*": 85, "a*": -1, "b*": 1, "C*": 2}, "sunlight_absorbed_by_an_opaque_piece_percent": 32, "daylight_through_a_10_nm_film_percent": 17, "width_of_hyperbolic_range_eV": 0.0, "absorption_of_a_small_sphere_in_water_um2_per_um3": {"400 to 700 nm": 14, "700 to 1350 nm": 3.6}, "mean_interband_ε2_from_800_to_2500_nm": 57}, "structure": {"cell": {"a": 9.074, "c": 13.306}, "sites": [["La", "6c", 0, 0, 0.3412], ["Au", "6c", 0, 0, 0.1096], ["Zn", "9d", 0.5, 0, 0.5], ["Zn", "18f", 0.2883, 0, 0], ["Zn", "18h", 0.1634, 0.8366, 0.4897]], "relaxed_in": "r²SCAN", "starting_structure": "a calculated one from the Alexandria database"}, "ground_state": {"method": "r²SCAN", "program": "dft", "energy_above_hull_meV_per_atom": 13, "magnetic_order": "none"}, "notes_on_the_results": {"notes": ["The free electrons' plasma energy is 3.71 eV (3.6 across c and 3.9 along c). With the transitions between bands, the lowest plasmon lies at 12.25 eV, where the mean ε₁ rises through zero and ε₂, with the free electrons' part, is 1.0.", "The mean ε₂ of the transitions between bands is already over 1 at 0.3 eV, the lowest energy that is looked at, so no onset is given. A clear window, in which it stays under 1 just above the plasmon, is looked for only where the plasmon lies under 5 eV.", "At 633 nm, depending on the polarisation, it reflects 64% across c and 66% along c, a contrast of 2 points.", "The absorption of a small sphere of it in water has no strong, clear peak between 0.5 and 5 eV, but rises to 76 μm² per μm³ by 5 eV. The sphere's plasmon needs ε₁ near −3.5 and a small ε₂."]}, "run_times": {"this_property": ["r²SCAN single point with independent-particle optics (19 atoms, 200 k-points, 239 bands, k·p interpolation between the k-points): 4.1 min on 4 vCPUs (AMD EPYC)."]}}